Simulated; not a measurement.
{"property": "migration barrier of a dopant or an impurity", "host": "GeO2", "host_structure": "α-quartz", "guest": "S", "defect": "interstitial S", "charge": 2, "unpaired_electrons": 0, "choice_of_charge": "A rough first look in r²SCAN tried the charges +2, 0 and −2. This one was taken as the lowest of those over part of the gap. It needn't be the stable one at a given Fermi level.", "definition": "The highest point of the lowest path that was found on which the guest can travel without end in at least one direction, counted from the defect's lowest form (a form is a relaxed local minimum), at a fixed charge and spin. As for diffusion in equilibrium, the path needn't pass through that form, though a guest that starts there has to get out of it first. The guest may take a host atom's site while that atom stays beside it (within 3.3 Å for the lowest form, unless the path has a lower one, and about 4.7 Å on the way, or 0.3 Å more in the larger cell). It leaves out the energy to form the defect, and any trapping at others.", "method": "Plane-wave PAW DFT in our DFT code, on the host's r²SCAN lattice, with the supercell fixed and all atoms free. Forms were relaxed from many starts and joined by climbing-image elastic bands, in r²SCAN at 420 eV, in 72 sites with one mean-value k-point. The search then went on from its low forms and hops in 243 sites with the Γ point. In all it took 236 relaxations and 208 bands in r²SCAN. r²SCAN's barrier is from single points on the deciding structures, at 520 eV with one mean-value k-point. HSE06's adds to each of those the change from r²SCAN to HSE06 in the 72-site cell, where both relaxed the forms and the bands. HSE06 had no search of its own. The barrier has no spin polarisation. Single points at 420 eV, with the searches' k-points, then tested the lowest form and the highest saddle against r²SCAN's triplet and, if that lay under 2.5 eV above, against a start with opposite spins. Warnings about magnetism can come from those. A charged cell has a uniform background, and no correction, which would nearly cancel in a barrier. There is no zero-point, thermal, spin–orbit or added dispersion term.", "known_errors": "Against measured barriers of interstitials, r²SCAN missed 13 in covalent semiconductors, mostly silicon, by 0.11 eV on average (at worst 0.75 too low); 5 of H, Li and He in TiO₂, SnO₂ and In₂O₃ by 0.42 eV on average (at worst 1.15 too low); and 10 loosely measured ones, most in nitrides, by 0.43 eV on average (at worst 1.15 too low). HSE06 did about as well. None was of a halogen or in HfO₂, ZrO₂ or Al₂O₃, and a measured barrier can include trapping or be along a harder direction. The search can miss a lower form or path. A second one, with other random starts and twice the effort, moved 3 of 97 barriers by over 0.1 eV. VASP, on the same structures, came within 0.02 eV of 18 r²SCAN barriers of closed-shell defects in hosts with a gap, on average, and 0.11 at worst.", "migration_barrier_eV": {"r2SCAN": 1.19, "HSE06": 1.23}, "r2SCAN_barrier_is_for_travel": "in all three dimensions, to within about 0.05 eV", "directions": {"about": "These are r²SCAN's as relaxed, and those by extent count from form A. Directions and planes are in the conventional cell, and stand for their equivalents, which together may span more dimensions than one path does. All but the lowest had a lighter search, and so are upper bounds.", "r2SCAN_barriers_by_extent_of_travel_eV": {"along [0 0 1]": 1.18, "in all three dimensions": 1.2}}, "path": {"about": "Structures and energies here are r²SCAN's as relaxed, before the final single points, and energies count from form A. A letter stands for all of a form's copies by symmetry, and a hop may be taken either way. Up to five of the lowest forms are listed, with those on the path. Other atoms than those named may lie well off their sites.", "forms": {"A": {"r2SCAN_energy_eV": 0.0, "is": "S between the sites. Nearest to the guest are 2 O at 1.57 to 1.58 Å."}, "B": {"r2SCAN_energy_eV": 0.29, "is": "S between the sites. Nearest to the guest are 2 O at 1.58 to 1.75 Å."}, "C": {"r2SCAN_energy_eV": 0.37, "is": "S between the sites. Nearest to the guest are 2 O at 1.57 to 1.59 Å."}, "D": {"r2SCAN_energy_eV": 0.44, "is": "S between the sites. Nearest to the guest are 2 O at 1.57 to 1.72 Å."}, "E": {"r2SCAN_energy_eV": 0.47, "is": "S between the sites. Nearest to the guest are 2 O at 1.58 to 1.59 Å."}, "F": {"r2SCAN_energy_eV": 0.47, "is": "S between the sites. Nearest to the guest are 2 O at 1.60 to 1.76 Å."}, "G": {"r2SCAN_energy_eV": 0.59, "is": "S between the sites. Nearest to the guest are 1 O at 1.60 Å and 1 O at 1.84 Å."}, "H": {"r2SCAN_energy_eV": 0.65, "is": "S between the sites. Nearest to the guest are 2 O at 1.59 to 1.61 Å."}, "I": {"r2SCAN_energy_eV": 0.75, "is": "S between the sites. Nearest to the guest are 2 O at 1.64 to 1.67 Å."}}, "hops": [{"hop": 1, "between": ["B", "A"], "largest_moves": "S by 1.4 Å", "r2SCAN_energies_along_it_eV": [0.29, 0.36, 0.64, 0.47, 0.17, 0.0]}, {"hop": 2, "between": ["B", "H"], "largest_moves": "S by 1.4 Å", "r2SCAN_energies_along_it_eV": [0.29, 0.42, 1.18, 0.77, 0.65], "is_the_highest": true}, {"hop": 3, "between": ["H", "I"], "largest_moves": "Ge by 1.0 Å and S by 0.5 Å", "r2SCAN_energies_along_it_eV": [0.65, 0.7, 0.86, 0.78, 0.75]}, {"hop": 4, "between": ["I", "G"], "largest_moves": "S by 1.5 Å and Ge by 1.4 Å", "r2SCAN_energies_along_it_eV": [0.75, 0.95, 1.01, 0.98, 1.13, 0.74, 0.59]}, {"hop": 5, "between": ["G", "F"], "largest_moves": "S by 1.3 Å", "r2SCAN_energies_along_it_eV": [0.59, 0.69, 0.79, 0.98, 0.85, 0.58, 0.47]}, {"hop": 6, "between": ["D", "F"], "largest_moves": "S by 1.3 Å", "r2SCAN_energies_along_it_eV": [0.44, 0.66, 1.15, 0.89, 0.68, 0.47]}, {"hop": 7, "between": ["A", "D"], "largest_moves": "Ge by 1.2 Å", "r2SCAN_energies_along_it_eV": [0.0, 0.04, 0.23, 0.56, 0.44]}], "a_sequence_of_hops_that_repeats": [1, 2, 3, 4, 5, 6, 7], "at_the_highest_saddle": "Nearest to the guest are 1 O at 1.57 Å and 1 O at 1.97 Å.", "in_HSE06": "Its value is from another path than this one, which comes close in r²SCAN."}, "r2SCAN_as_relaxed_by_sites_in_the_supercell_eV": {"72": 1.08, "243": 1.19, "72, for the larger cell's form and saddle": 1.08}, "structures": {"about": "The cells are the host's r²SCAN ones. The atoms are those within 4.5 Å of the guest, in Å from it, as r²SCAN relaxed them. The saddle needn't lie beside the lowest form.", "space_group": "P3_121 (152)", "conventional_cell_ang": [[4.986, 0.0, 0.0], [-2.493, 4.318, 0.0], [0.0, 0.0, 5.677]], "supercell_ang": [[-7.48, 12.955, 0.0], [-7.48, -12.955, 0.0], [0.0, 8.637, 17.032]], "lowest_form": ["S 0.00 0.00 0.00", "O -0.71 1.17 0.78", "O 1.34 -0.24 0.81", "Ge 1.07 1.21 -1.69", "O -2.12 0.92 -1.76", "Ge -0.15 2.91 0.53", "Ge 2.27 -1.79 0.88", "O 0.85 2.76 -0.90", "O -2.07 -2.13 -0.71", "O 0.30 0.40 -3.02", "O -1.82 -1.45 2.04", "O 1.10 -3.00 1.25", "O 2.78 1.00 -1.82", "O 0.25 -0.30 3.45", "Ge -2.97 -1.71 0.71", "Ge -1.44 0.40 -3.30", "O 2.99 -2.01 -0.68", "O 0.27 -3.30 -1.73", "O 0.60 3.12 2.06", "O -3.81 -0.25 0.28", "Ge -1.43 -0.65 3.51", "O 3.58 1.32 1.20", "Ge -3.77 0.72 -1.18", "Ge -1.36 -3.64 -1.22", "O 3.34 -1.36 2.17", "O -1.44 3.98 0.12", "O -1.93 -1.21 -3.70"], "highest_saddle": ["S 0.00 0.00 0.00", "O 1.29 0.57 -0.68", "O -0.92 -0.87 -1.50", "O 1.01 -0.29 2.04", "Ge -0.62 -2.31 -0.09", "O -1.64 -1.62 1.16", "O -1.67 2.29 0.19", "Ge 1.80 2.30 -0.22", "O 0.94 -2.83 0.50", "Ge 1.80 -1.88 1.72", "O 0.87 2.82 1.14", "Ge -0.66 -0.21 -3.14", "Ge -0.81 2.72 1.64", "O -0.96 1.50 2.89", "O -1.12 1.43 -2.95", "Ge 0.08 0.24 3.49", "O 0.98 -0.29 -3.66", "O 3.36 -1.46 1.09", "O 1.57 3.23 -1.66", "O 3.43 2.02 0.28", "O -1.26 -3.70 -0.87", "O -3.88 0.77 -0.71", "O 1.62 -2.73 -2.57", "Ge -3.31 -1.75 1.68", "Ge -3.35 2.36 -0.24", "O -0.92 -1.07 4.03", "O -3.86 -0.17 2.17"]}, "warnings_in_any_run_including_those_set_aside": {"cutoff_below_recommended": "The cutoff of 420 eV is below the recommended 500 eV.", "changed_spin": "The magnetic moment of an atom or the cell changed by 0.1 Bohr magnetons between two SCF runs.", "neb_end_point": "The last end point is at least 0.327 eV higher than another geometry on the same side of the energy maximum, so the barrier from this end point is underestimated.", "lost_moment": "An atom or the cell lost its initial magnetic moment."}, "run_times": ["a first look at one charge, with several r²SCAN relaxations side by side, in our DFT code (73 atoms): 304 s on 16 vCPUs (AMD EPYC).", "a stretch of the search, which is many r²SCAN relaxations and elastic bands, in our DFT code, 7 runs (73 to 244 atoms): 697 to 6,636 s each on 16 vCPUs (AMD EPYC).", "r²SCAN single point, in our DFT code, 2 runs (73 atoms): 17 to 22 s each on 16 vCPUs (AMD EPYC).", "r²SCAN single point, at the higher cutoff and on the finer mesh, in our DFT code, 7 runs (244 atoms): 68 to 86 s each on 16 vCPUs (AMD EPYC).", "relaxations in r²SCAN and then in HSE06, in our DFT code (73 atoms): 73 s on 16 vCPUs (AMD EPYC).", "elastic bands in r²SCAN and then in HSE06, with their ends' relaxations, in our DFT code, 6 runs (73 atoms): 256 to 555 s each on 16 vCPUs (AMD EPYC).", "HSE06 single point, in our DFT code (73 atoms): 47 s on 16 vCPUs (AMD EPYC).", "r²SCAN single points that test a closed shell against spin-polarised states, in our DFT code (244 atoms): 240 s on 16 vCPUs (AMD EPYC).", "r²SCAN and HSE06 single points that test a closed shell against spin-polarised states, in our DFT code, 2 runs (73 atoms): 152 to 166 s each on 16 vCPUs (AMD EPYC)."]}